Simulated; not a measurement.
{"formula": "RbKNpO4", "space_group": "I4mm", "property": "relaxed structure and formation energy", "method": {"name": "r²SCAN", "program": "dft", "known_error": "On compounds of Pa to Cm in our tests, with or without rVV10, it missed over 50 measured formation enthalpies by 0.07 to 0.08 eV per atom and 147 volumes by 2.2% on average."}, "notes": ["A learned potential took the relaxation's first steps, and DFT finished it. No distortion of lower symmetry was looked for, except any that an order of spins or orbitals brings, so the crystal may be unstable against one.", "The values with spin–orbit coupling rest on a further run, with no atom moved and the spins started along c. All the others leave it out. With Pa to Cm we haven't tested the coupling's effect on the formation energy against measurement, and it can differ much between functionals and between programs.", "The hull is built from a list of measured and predicted phases of these elements, in the same method. Most of those were relaxed by a learned potential and then loosely by DFT, which in a few left the potential's cell as it was.", "In our tests the cohesive energies of Th to Cm missed by up to 1 eV per atom.", "A label such as O1 counts that element's sites, in the structure's order.", "The formation energy is relative to bcc Rb, bcc K, α-Np and O₂ molecules.", "Our list of phases has no other structure of this formula, so none was compared.", "A partly filled 5f shell has several states in r²SCAN, and a calculation can end in one that is up to 0.1 eV per atom above the lowest, with another gap and another ranking of the magnetic orders.", "The moments on neptunium are the spins alone, without the orbital moment, which opposes the spin and is usually as large or larger. The real moments on neptunium, and their order, may be quite different, or they may vanish.", "Neptunium has no stable isotope, so this crystal is radioactive.", "Its gap is called direct or indirect in the zone of the magnetic cell, which is twice as large as the crystal's primitive cell and folds its bands. r²SCAN puts the filled 5f levels of neptunium too high and the empty ones too low, so the real gap may be much wider than r²SCAN's, as it was by 1.5 to 2 eV in our tests of three dioxides.", "With spin–orbit coupling a gap in r²SCAN is usually too narrow, so it needn't be nearer the real one than the gap without.", "r²SCAN can choose the wrong magnetic order, or give one to a crystal that really has none."], "structure": {"cell": {"a": 4.32, "c": 13.553}, "sites": [["Rb", "2a", 0, 0, 0], ["K", "2a", 0, 0, 0.3008], ["Np", "2a", 0, 0, 0.6541], ["O", "2a", 0, 0, 0.5132], ["O", "2a", 0, 0, 0.7943], ["O", "4b", 0, 0.5, 0.1557]], "relaxed_in": "r²SCAN", "before_relaxation": {"source": "a calculated one from the Alexandria database", "space_group": "I4mm", "cell": {"a": 4.347, "c": 13.809}, "sites": [["Rb", "2a", 0, 0, 0], ["K", "2a", 0, 0, 0.3023], ["Np", "2a", 0, 0, 0.6552], ["O", "2a", 0, 0, 0.5151], ["O", "2a", 0, 0, 0.7948], ["O", "4b", 0, 0.5, 0.1566]]}}, "values": {"formation_energy_eV_per_atom": -2.711, "energy_above_hull_meV_per_atom": 4, "cohesive_energy_eV_per_atom": 5.19, "band_gap_eV": 1.66, "gap_is_direct": true, "least_direct_gap_eV": 1.66, "density_g_per_cm3": 5.59, "volume_Å3_per_atom": 18.07, "magnetic_order": "antiferromagnetic", "kind_of_order_is_decided_in_this_method": true, "net_moment_μB_per_formula_unit": 0.0, "formation_energy_with_spin_orbit_eV_per_atom": -2.745, "band_gap_with_spin_orbit_eV": 1.13, "dimensions_of_bonding": 3, "is_polar": true, "nearest_neighbours_Å": {"Np–O": 1.9, "Rb–O": 2.79, "K–O": 2.88}, "neighbours": {"Rb": "9 O (1 at 2.79, 4 at 3.02 and 4 at 3.06 Å)", "K": "9 O (1 at 2.88, 4 at 2.92 and 4 at 3.06 Å)", "Np": "6 O (1 at 1.90, 1 at 1.91 and 4 at 2.16 Å, the nearest two 180° apart) [NpO₆ octahedron, uneven bonds]", "O1": "1 Np at 1.91 Å, 1 K at 2.88 Å and 4 Rb at 3.06 Å", "O2": "1 Np at 1.90 Å, 1 Rb at 2.79 Å and 4 K at 3.06 Å", "O3": "2 Np at 2.16 Å (179° apart), 2 K at 2.92 Å and 2 Rb at 3.02 Å"}, "shortest_distances_of_other_pairs_Å": {"K–Np": 3.64, "Rb–Np": 3.7}, "lowest_mixture_of_other_formulas": [{"formula": "K2NpO4", "space_group": "I4/mmm", "share_of_atoms": 0.5, "formation_energy_eV_per_atom": -2.722, "structure_is_from": "the Materials Project"}, {"formula": "Rb2NpO4", "space_group": "I4/mmm", "share_of_atoms": 0.5, "formation_energy_eV_per_atom": -2.708, "structure_is_from": "the Materials Project"}], "energy_above_that_mixture_meV_per_atom": 4}, "notes_on_the_results": {"notes": ["Through its 6 O, Np shares corners with 4 Np (Np–O–Np 179°). That count leaves out Rb and K."]}, "run_times": {"relaxation_and_ground_state": ["The learned potential PET-OMat, first guess at the structure, which DFT may not use (7 atoms): 8 s on 4 vCPUs (AMD EPYC).", "r²SCAN single point, 10 runs: from 4 s (7 atoms, 75 k-points, light settings) to 40 s (7 atoms, 72 k-points, spin-polarised) on 4 vCPUs, summing to 2.4 min.", "r²SCAN single point, 4 runs (14 atoms, spin-polarised): from 8 s (36 k-points, light settings) to 25 s (144 k-points) on 16 vCPUs, summing to 59 s.", "r²SCAN relaxation (7 atoms, 72 k-points, spin-polarised, 6 steps): 53 s on 4 vCPUs (AMD EPYC).", "r²SCAN single point with band energies, 2 runs (14 atoms, 144 k-points, spin-polarised): 21 s (bands at 23 k-points) and 73 s (bands at 63 k-points) on 16 vCPUs.", "r²SCAN single point with band energies (14 atoms, 36 k-points, bands at 12 k-points, spin-polarised): 36 s on 4 vCPUs (AMD EPYC).", "r²SCAN+SOC single point with band energies, 2 runs (14 atoms, 36 k-points): 61 s (bands at 12 k-points) and 3.8 min (with a search for the band edges over many further k-points) on 16 vCPUs (Intel Xeon).", "Together these used 2.2 vCPU-hours."]}}